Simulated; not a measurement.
{"formula": "MgGaAlGe", "space_group": "R3m", "property": "orbital make-up of the electronic states", "method": {"name": "r²SCAN, with Löwdin's projections of the states", "program": "our DFT code", "known_error": "In our tests on 61 crystals, our DFT code and VASP agreed within 0.05 eV on a centre and 1 point on a share nine times in ten, but another choice of orbitals often changes a share by 10 to 60% of itself, and typically moves a centre by 0.1 eV, or by 0.3 for an early metal's d and 0.7 for a metal's p."}, "notes": ["Our DFT code projects the states on free atoms' orbitals, made orthogonal by Löwdin's method, and our own script averages over energy, so counts and shares are approximate.", "A shell's centre is the mean energy of the middle 80% of its filled states, over all its element's atoms, and its marks are the means around their 10% and 90% points. Its count includes its share of the bonds, so a formally empty shell has one too.", "Energies are from the Fermi level, and states are counted down to −17 eV. A shell may have gaps between its marks, so its centre is a mean and needn't be a level. Weight in a distant band can pull a mark far out, and the centre too.", "Densities of states are of both spins, and are converged to about 5%, except beside narrow peaks and in dips. Those at the Fermi level are averaged over about 0.1 eV, so beside a steep edge they take in its tail.", "The rest of the states lies in shells that aren't named, such as most elements' outer s, or in no orbital, as between the atoms. Most metals' empty p shells aren't projected on, so their neighbours' counts and shares take in part of that weight."], "structure": {"cell": {"a": 3.997, "c": 17.772}, "sites": [["Mg", "3a", 0, 0, 0], ["Ga", "3a", 0, 0, 0.4273], ["Al", "3a", 0, 0, 0.8357], ["Ge", "3a", 0, 0, 0.569]], "relaxed_in": "r²SCAN", "starting_structure": "a calculated one from the Alexandria database"}, "values": {"filled_shells": {"Ga 4s": {"electrons_per_atom": 1.3, "centre_eV": -5.85, "lower_mark_eV": -10.0, "upper_mark_eV": -1.5}, "Ga 4p": {"electrons_per_atom": 2.5, "centre_eV": -2.87, "lower_mark_eV": -7.5, "upper_mark_eV": -0.7}, "Al 3p": {"electrons_per_atom": 2.0, "centre_eV": -4.34, "lower_mark_eV": -9.8, "upper_mark_eV": -1.0}, "Ge 4s": {"electrons_per_atom": 1.4, "centre_eV": -8.17, "lower_mark_eV": -10.8, "upper_mark_eV": -3.0}, "Ge 4p": {"electrons_per_atom": 3.2, "centre_eV": -2.88, "lower_mark_eV": -6.3, "upper_mark_eV": -0.7}}, "states_at_the_fermi_level_per_eV_per_atom": 0.19, "mean_states_per_eV_per_atom_in_ranges_from_the_fermi_level": {"−1.5 to 0 eV": 0.37, "−0.3 to 0 eV": 0.23, "0 to 0.3 eV": 0.17, "0 to 1.5 eV": 0.24}, "shares_at_the_fermi_level_percent": {"Ga 4p": 39, "Ge 4p": 31, "Al 3p": 11, "Ga 4s": 6, "Ge 4s": 2, "the rest": 12}, "states_at_the_fermi_level_per_eV_per_atom_of_its_element": {"Ga 4s": 0.044, "Ga 4p": 0.29, "Al 3p": 0.08, "Ge 4s": 0.012, "Ge 4p": 0.23}}, "ground_state": {"method": "r²SCAN", "program": "our DFT code", "energy_above_hull_meV_per_atom": 113, "magnetic_order": "none"}, "notes_on_the_results": {"notes": ["Within 1.5 eV of the Fermi level the density of states, per eV and atom and averaged over about 0.1 eV, is highest (0.57) at the lower end of that range. Within 1.5 eV of the Fermi level it is lowest (0.17) at +0.15 eV."]}, "run_times": {"this_property": ["Our DFT code, r²SCAN single point with density of states (4 atoms, 11×11×11 k-mesh, 19×19×19 k-mesh for the density of states): 26 s on 16 vCPUs (Intel Xeon)."]}}